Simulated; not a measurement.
{"formula": "V2W3Mo2", "space_group": "C2/m", "property": "orbital make-up of the electronic states", "method": {"name": "r²SCAN, with Löwdin's projections of the states", "program": "our DFT code", "known_error": "In our tests on 61 crystals, our DFT code and VASP agreed within 0.05 eV on a centre and 1 point on a share nine times in ten, but another choice of orbitals often changes a share by 10 to 60% of itself, and typically moves a centre by 0.1 eV, or by 0.3 for an early metal's d and 0.7 for a metal's p."}, "notes": ["Our DFT code projects the states on free atoms' orbitals, made orthogonal by Löwdin's method, and our own script averages over energy, so counts and shares are approximate.", "A shell's centre is the mean energy of the middle 80% of its filled states, over all its element's atoms, and its marks are the means around their 10% and 90% points. Its count includes its share of the bonds, so a formally empty shell has one too.", "Energies are from the Fermi level, and states are counted down to −17 eV. A shell may have gaps between its marks, so its centre is a mean and needn't be a level. Weight in a distant band can pull a mark far out, and the centre too.", "Densities of states are of both spins, and are converged to about 5%, except beside narrow peaks and in dips. Those at the Fermi level are averaged over about 0.1 eV, so beside a steep edge they take in its tail.", "The rest of the states lies in shells that aren't named, such as most elements' outer s, or in no orbital, as between the atoms. Most metals' empty p shells aren't projected on, so their neighbours' counts and shares take in part of that weight.", "These states are calculated without spin–orbit coupling, which would split W 5d."], "values": {"filled_shells": {"V 3d": {"electrons_per_atom": 3.9, "centre_eV": -1.67, "lower_mark_eV": -3.6, "upper_mark_eV": -0.5}, "W 5d": {"electrons_per_atom": 4.9, "centre_eV": -2.8, "lower_mark_eV": -4.8, "upper_mark_eV": -0.9}, "Mo 4d": {"electrons_per_atom": 5.3, "centre_eV": -2.51, "lower_mark_eV": -4.5, "upper_mark_eV": -0.9}}, "states_at_the_fermi_level_per_eV_per_atom": 0.46, "mean_states_per_eV_per_atom_in_ranges_from_the_fermi_level": {"−1.5 to 0 eV": 1.1, "−0.3 to 0 eV": 0.48, "0 to 0.3 eV": 0.45, "0 to 1.5 eV": 0.63}, "shares_at_the_fermi_level_percent": {"V 3d": 35, "W 5d": 27, "Mo 4d": 19, "the rest": 20}, "states_at_the_fermi_level_per_eV_per_atom_of_its_element": {"V 3d": 0.57, "W 5d": 0.29, "Mo 4d": 0.3}}, "structure": {"cell": {"a": 9.876, "b": 3.114, "c": 6.916, "beta": 97.73}, "sites": [["V", "4i", 0.1424, 0, 0.4307], ["W", "2a", 0, 0, 0], ["W", "4i", 0.2845, 0, 0.8512], ["Mo", "4i", 0.4289, 0, 0.2908]], "relaxed_in": "r²SCAN", "starting_structure": "a calculated one from the Alexandria database"}, "ground_state": {"method": "r²SCAN", "program": "our DFT code", "energy_above_hull_meV_per_atom": 17, "magnetic_order": "none"}, "notes_on_the_results": {"notes": ["Within 1.5 eV of the Fermi level the density of states, per eV and atom and averaged over about 0.1 eV, is highest (1.70) at −1.15 eV. It stays above half of that from −2.98 to −0.58 eV, which reaches beyond those 1.5 eV. Within 1.5 eV of the Fermi level it is lowest (0.41) at +0.40 eV."]}, "run_times": {"this_property": ["Our DFT code, r²SCAN single point with density of states (7 atoms, 720 k-points, 4,840-point k-mesh for the density of states): 25 s on 16 vCPUs (AMD EPYC)."]}}